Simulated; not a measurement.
{"formula": "MgTa2O6", "space_group": "P4_2/mnm", "property": "the electronic and static permittivities, Born charges and optical vibrations at Γ", "method": {"name": "the dielectric response, starting from the crystal as relaxed in r²SCAN+D3", "program": "our DFT code", "run_in": "r²SCAN+D3", "as_run": ["Our DFT code calculated the response to a field and the vibrations at Γ by perturbation theory in r²SCAN+D3, for the relaxed crystal. The k-mesh may be coarse for the vibrations. It wasn't refined further, since a small error in their forces would change the static permittivity by under 4%."], "by_quantity": ["birefringence: r²SCAN+D3, of the electrons alone, at long wavelengths; in size", "refractive index: r²SCAN+D3, of the electrons alone, at long wavelengths"], "in_general": "Perturbation theory gives the electronic permittivity and, except in most magnets, the Born charges. Where it can't take the ground state's functional, another stands in. Harmonic vibrations give the ions' part. Against measurements, r²SCAN's electronic permittivity was typically 5% off (HSE06's 2%), at worst 31% high or 66% low, and the top frequency 3%. Across 120 crystals, r²SCAN's static permittivity was typically 4% off below 20, and 21% above. Our DFT code gives the electrons' response and force constants. A repeat uses VASP. Our own scripts take slopes where runs give only forces or Berry phases, impose symmetry and sum rules, find the modes, and apply Gonze and Lee's formulas."}, "caution": "Some of these results are doubtful; see the notes after them.", "values": {"electronic_permittivity": 4.68, "static_permittivity": 30.5, "refractive_index": 2.164, "birefringence": 0.098, "lowest_optical_vibration_at_Γ_in_cm⁻¹": 28, "highest_vibration_at_Γ_without_the_longitudinal_shift_in_cm⁻¹": 898, "highest_vibration_at_Γ_with_the_longitudinal_shift_in_cm⁻¹": 898}, "structure": {"cell": {"a": 4.711, "c": 9.174}, "sites": [["Mg", "2a", 0, 0, 0], ["Ta", "4e", 0, 0, 0.3322], ["O", "4f", 0.3101, 0.3101, 0], ["O", "8j", 0.2979, 0.2979, 0.3248]], "relaxed_in": "r²SCAN+D3", "starting_structure": "a measured one from the Crystallography Open Database"}, "notes_on_the_results": {"notes": ["Our DFT code calculated the response to a field and the vibrations at Γ by perturbation theory in r²SCAN+D3, for the relaxed crystal. The k-mesh may be coarse for the vibrations. It wasn't refined further, since a small error in their forces would change the static permittivity by under 4%.", "Electronic permittivity ε∞, with the ions held: 4.54 in the plane of a and b and 4.97 along c, with a mean of 4.68. Well below the gap and above the vibrations, the mean gives a refractive index of 2.164, and the birefringence is 0.098, with the higher index for a field along c.", "Born charges in e, as means over directions: Mg +2.36 (principal values +2.06, +2.48 and +2.54), Ta +7.11 (principal values +6.06, +7.56 and +7.72), O1 −2.59 (principal values −4.08, −2.41 and −1.28), O2 −2.85 (principal values −5.30, −1.90 and −1.35).", "Static permittivity, with the ions free and the cell held: 30.0 in the plane of a and b and 31.4 along c, with a mean of 30.5. Of the 25.8 that the ions add to the mean, 13.0 comes from the vibration at 216 cm⁻¹ (kinetic energy 75% O and 23% Ta), 8.21 from that at 282 cm⁻¹ (78% O and 22% Ta) and 2.14 from that at 527 cm⁻¹ (93% O). The polar vibrations' mean frequency, weighted by what each adds and taken over inverse squares, is 250 cm⁻¹.", "Optical vibrations at Γ, without the longitudinal shift, run from 28 to 898 cm⁻¹, and number 51. The lowest one's kinetic energy is 99% Ta, and the highest one's 99% O. With the field that a long polar wave brings, the polar vibrations reach 890 cm⁻¹ at most, so the highest frequency is still the 898 of one that isn't polar."]}, "run_times": {"this_calculation": ["Our DFT code, r²SCAN+D3 DFPT Γ-point phonons, permittivity and Born charges with their ground state (18 atoms, 75 k-points, 75-point k-mesh for the density and further k-points of its own for the field's response): 42 s on 16 vCPUs (AMD EPYC)."]}}